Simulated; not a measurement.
{"material": "amorphous Sb₁₉S₄₃Se₃₈", "nominal_atomic_percent": {"S": 43.0, "Sb": 19.0, "Se": 38.0}, "how_its_cells_were_made": "A learned potential (a NEP) cooled 6 melts of about 100 atoms (starting temperature 1200 K) at 0.7 K/ps, under 0.3 GPa, and another, PET-MAD, annealed them. VASP, in r²SCAN+rVV10 without spin, then relaxed each glass's atoms and volume at 0 K. The melts were cooled under a load, which was chosen to bring six trial glasses near their measured densities. So fast a quench leaves more disorder than a real glass has, and the composition may really crystallise or unmix.", "cells": 6, "density": {"method": "The volume that VASP's r²SCAN+rVV10 gave after the learned potential's quench.", "known_error": "It was about 4% under the measured density in 32 chalcogenide glasses and films.", "g_per_cm3": 3.84}, "thermal_conductivity": {"method": "Calculated by the harmonic theory of Allen and Feldman, in r²SCAN+rVV10 without spin, by our plane-wave PAW DFT code. That relaxed each cell's atoms again at its volume, to 0.003 eV/Å, and found its force constants by perturbation theory, at 300 eV and Γ. They were interpolated to 4×4×4 wavevectors, with the long-ranged forces of the Born charges. Those forces are left out in cells 1, 2, 4 and 6, where the filled and empty levels at that k-point, which may be a defect's, lie within 0.5 eV, and the levels there are smeared by 0.05 eV. A mode's diffusivity sums its couplings to the others by the heat flux, and we gave that sum's delta function a Gaussian's standard deviation of 0.41 to 0.45 meV, which is four spacings of the lower half of the modes. The modes have Bose–Einstein statistics, and the structure is frozen at every temperature. Anharmonicity, the long free paths of sound waves, any electrons' heat and a film's interfaces are left out.", "known_error": "It usually reads low, and it failed its check on changes. For about 35 chalcogenide glasses and films at room temperature, it gave a median of about 0.75 of the measured value, and 0.6 to 1.15 for eight in ten. Most bulk selenides read about 0.7, as did Ge₂Sb₂Te₅, the best-measured film, while one laboratory's films and two Te-rich glasses mostly read high. It followed the changes among bulk Ge–Ga–Se glasses, but among like tellurides it did worse than assuming none. Other temperatures are unchecked, and many such glasses soften or crystallise below 600 K.", "numerical_tests": "In tests on about ten chalcogenide cells, another k-point moved the value at 300 K by up to 4%, and the recommended 500 eV by about 1% at most. Leaving out the Born charges' forces lowered it by 2 to 6%. VASP's force constants, with our own sum, gave 7% more in one cell. Twice the atoms moved GeSe₂'s by −1 ± 3%.", "cautions": ["Some of these results are doubtful; see the notes after them."], "at_300_k_w_per_m_k": 0.141, "its_standard_error_over_the_cells": 0.003, "by_cell_at_300_k_w_per_m_k": {"1": 0.135, "2": 0.144, "3": 0.149, "4": 0.148, "5": 0.137, "6": 0.135}, "thermal_diffusivity_at_300_k_mm2_per_s": 0.106, "by_temperature_w_per_m_k": {"100 K": 0.128, "150 K": 0.136, "200 K": 0.139, "250 K": 0.14, "300 K": 0.141, "400 K": 0.142, "500 K": 0.143, "600 K": 0.143}, "notes_on_the_results": {"cautions": ["In cell 1, some interpolated modes away from Γ are imaginary, and are left out.", "Cell 3: It had an imaginary mode of 2.4 cm⁻¹ at Γ, and was pushed along that and relaxed again."]}}, "minimum_thermal_conductivity": {"method": "Cahill and Pohl's formula, for comparison, with the speeds of sound from Voigt's averages of VASP's r²SCAN+rVV10 elastic constants. For those a learned potential proposed how the ions follow a strain.", "known_error": "It reads high. For about 35 chalcogenides, the value at 300 K was a median 1.3 times the measured one, and 1.1 to 2.1 for eight in ten. Such cells' Young's moduli average about 14% under the measured ones, so the speeds are probably a little low.", "longitudinal_and_transverse_speeds_km_per_s": [2.26, 1.21], "at_300_k_w_per_m_k": 0.27, "at_high_temperature_w_per_m_k": 0.28}, "thermodynamics": {"method": "Our harmonic sums over the same r²SCAN+rVV10 modes of our DFT code, at constant volume.", "known_error": "They weren't checked against measurements. They leave out anharmonicity, expansion, the glass transition and the configurational entropy.", "heat_capacity_j_per_g_k": {"100 K": 0.243, "150 K": 0.293, "200 K": 0.32, "250 K": 0.336, "300 K": 0.346, "400 K": 0.357, "500 K": 0.362, "600 K": 0.365}, "vibrational_entropy_at_300_k_j_per_k_and_mole_of_atoms": 39.5, "zero_point_energy_mev_per_atom": 30.7}, "vibrations": {"method": "Our sums over the same harmonic r²SCAN+rVV10 modes and Allen–Feldman diffusivities of our DFT code, with the cells pooled. A participation ratio is 1 where all atoms share a mode's energy equally.", "known_error": "They weren't checked against measurements. In four cells of various glasses, VASP's wavenumbers agreed within about 5 cm⁻¹ (root mean square). So small a cell describes the lowest band poorly, and overstates a localised mode's participation ratio.", "columns": ["per cent of the modes", "their mean diffusivity in mm²/s", "per cent of the conductivity at 300 K", "their mean participation ratio at Γ", "per cent of the infrared intensity at Γ, by the Born charges of cells 3 and 5"], "by_wavenumber_per_cm": {"0 to 50": [16.4, 0.29, 48.0, 0.42, 2.6], "50 to 100": [23.3, 0.143, 33.3, 0.38, 8.4], "100 to 150": [15.9, 0.069, 10.9, 0.26, 16.5], "150 to 200": [10.8, 0.033, 3.4, 0.12, 18.6], "200 to 250": [8.6, 0.023, 1.8, 0.07, 12.3], "250 to 300": [8.1, 0.021, 1.5, 0.07, 21.2], "300 to 350": [7.9, 0.014, 0.9, 0.06, 13.2], "350 to 400": [4.9, 0.003, 0.1, 0.03, 2.7], "400 to 450": [1.6, 0.001, 0.0, 0.03, 1.3], "450 to 500": [1.8, 0.001, 0.0, 0.02, 2.7], "500 to 550": [0.6, 0.0, 0.0, 0.02, 0.5], "550 to 600": [0.2, 0.0, 0.0, 0.02, 0.1]}}, "run_times": ["r²SCAN+rVV10 relaxation, perturbation theory and Allen–Feldman sums in our DFT code, 4 runs (97 to 103 atoms): 727 to 994 s each on 16 vCPUs (AMD EPYC).", "r²SCAN+rVV10 relaxation, perturbation theory with a field and Allen–Feldman sums in our DFT code, 2 runs (97 atoms): 938 to 1,558 s each on 16 vCPUs (AMD EPYC)."]}